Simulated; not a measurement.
{"formula": "Ca3GdSb3", "space_group": "Cc", "property": "altermagnetism and spin splitting", "method": {"name": "r²SCAN+rVV10", "program": "dft", "known_error": "Its classing of a given order agreed with a second analysis for all 137 antiferromagnets in our tests, and r²SCAN overstated the largest splitting by 40% in the one metal that we set against photoemission (Yang et al., arXiv:2405.12575)."}, "notes": ["These values belong to the calculated collinear order, which may well not be the real one, and another order would have others.", "The remaining notes are on the crystal's structure and ground state.", "Without spin–orbit coupling, a narrow gap in r²SCAN+rVV10 of a compound of Sb, Te, Hg or Tl can be too wide as well as too narrow.", "With spin–orbit coupling a gap in r²SCAN+rVV10 is usually too narrow, so it needn't be nearer the real one than the gap without.", "r²SCAN+rVV10 can choose the wrong magnetic order, or give one to a crystal that really has none."], "structure": {"cell": {"a": 9.401, "b": 13.217, "c": 8.162, "beta": 125.14}, "sites": [["Ca", "4a", 0, 0.0007, 0], ["Ca", "4a", 0.101, 0.2483, 0.2127], ["Ca", "4a", 0.3149, 0.1791, 0.8486], ["Gd", "4a", 0.0691, 0.4267, 0.854], ["Sb", "4a", 0.2431, 0.3794, 0.6043], ["Sb", "4a", 0.3162, 0.0608, 0.4823], ["Sb", "4a", 0.4287, 0.3106, 0.2246]], "relaxed_in": "r²SCAN+rVV10", "starting_structure": "a guess, made by putting other elements into another crystal's structure, and relaxing or resizing it with learned potentials"}, "values": {"is_altermagnet": true, "largest_spin_moment_within_a_sphere_μB": 7.07, "wave_type": "d", "mean_splitting_in_the_top_1_eV_of_filled_states_eV": 0.016, "mean_splitting_in_the_bottom_1_eV_of_empty_states_eV": 0.021, "largest_splitting_in_those_filled_states_eV": 0.096, "is_clearly_below_other_sorts_of_order": false, "best_other_order_less_best_altermagnet_meV_per_magnetic_atom": 0.3}, "ground_state": {"method": "r²SCAN+rVV10", "program": "dft", "energy_above_hull_meV_per_atom": 0, "magnetic_order": "antiferromagnetic"}, "notes_on_the_results": {"notes": ["In the calculated order, spins are opposed in all of the Gd–Gd pairs at 4.52 Å and in all at 6.20 Å. The real crystal's pattern can be another.", "It is an altermagnet, of d-wave type. No translation or inversion takes one spin's atoms to the other's, but a glide reflection does. So the two spins' bands are split, with a sign that changes across two surfaces through Γ. Of the orders that were searched, the best that isn't an altermagnet lies within 1 meV per Gd of it, which is too close to rank. That compares the best order of each sort on the structure and k-points of the search's rougher runs, and so leaves out what each gains by relaxing. An order that alternates from cell to cell is no altermagnet. For each of the 5 distinct ways to double the cell, the one that is most like this order was also run, with no atom moved from this order's own relaxed structure. The lowest of those, which alternates across the (1 1 −1) planes, lies within 1 meV per Gd of it, which is too close to rank. The energy that is given for the best other order counts the lowest of the doubled cells too.", "The splittings leave out spin–orbit coupling, and are between each band and the same band of the other spin at its k-point. A mean splitting is over a mesh of 251 k-points that is skewed to keep off the planes where symmetry allows no splitting. The largest splitting found in the top 1 eV of the filled states is 0.096 eV, between −1.01 and −0.91 eV from the valence top, at a point near k = (0.25, 0.5, 0.37). Bands are paired in order of energy, which understates a splitting where they cross. Here k is in the reciprocal axes of the conventional cell."]}, "run_times": {"this_property": ["r²SCAN+rVV10 single point with band energies (14 atoms, 96 k-points, bands at 125 k-points, spin-polarised): 49 s on 16 vCPUs (AMD EPYC).", "r²SCAN+rVV10 single point, 6 runs (spin-polarised): from 33 s to 86 s (both of those: 28 atoms, 32 k-points) on 16 vCPUs, summing to 5.8 min.", "Together these used 1.8 vCPU-hours."]}}